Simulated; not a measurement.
{"formula": "Ti4Sn2N", "space_group": "Pbam", "property": "Mössbauer parameters", "of": {"nucleus": "119Sn"}, "method": {"name": "r²SCAN", "program": "dft", "known_error": "In our tests its isomer shifts missed 27 measured ones by 0.12 mm/s on average, and its splittings were typically a quarter off, and too large for tin(II)."}, "notes": ["The parameters are for atoms at rest. Velocities are for the γ ray of 23.87 keV. The splitting has the sign of eQVzz, for the excited level's tabulated quadrupole moment Q of −132 mb (Stone, IAEA, INDC(NDS)-0833, 2021).", "The isomer shift is against CaSnO₃ or SnO₂, from the density at the nucleus by a straight line that is fitted to the measured shifts of 27 sites. How well it ranks similar crystals hasn't been tested.", "Spin–orbit coupling is left out, which can move the gradients at and beside Sn. In our tests it moved some heavy elements' by next to nothing, and Bi's in Bi₂Se₃ by over half."], "structure": {"cell": {"a": 7.284, "b": 10.162, "c": 3.156}, "sites": [["Ti", "4g", 0.1635, 0.0701, 0], ["Ti", "4h", 0.1288, 0.8202, 0.5], ["Sn", "4g", 0.0577, 0.3604, 0], ["N", "2b", 0, 0, 0.5]], "relaxed_in": "r²SCAN", "starting_structure": "a calculated one from the Alexandria database"}, "values": {"sites": {"Sn": {"isomer_shift_mm_per_s": 1.79, "quadrupole_splitting_mm_per_s": 1.56, "Vzz_1e21_V_per_m2": -18.1, "asymmetry": 0.5, "Vzz_axis": "at 47° to its shortest bond (to Ti)"}}}, "ground_state": {"method": "r²SCAN", "program": "dft", "energy_above_hull_meV_per_atom": 69, "magnetic_order": "none"}, "notes_on_the_results": {"notes": ["By Löwdin's projections, Sn's valence shell holds 1.38 s and 3.11 p electrons, of which the p orbital along the axis of Vzz holds 1.19 electrons, and the two across it 0.96 each on average. These counts move charge from anions to cations, so they compare only between sites with like neighbours, and to about 0.03 electron. In our tests such counts followed large changes of a gradient, but not always those of about 10%. In a few test crystals an s electron was worth about +3.6 mm/s of shift, and a p electron −0.4."]}, "run_times": {"this_property": ["r²SCAN single point with electric field gradients, 2 runs (14 atoms): 17 s (400 k-points) and 29 s (800 k-points) on 16 vCPUs (Intel Xeon).", "r²SCAN single point (14 atoms, 400 k-points): 8 s on 16 vCPUs (AMD EPYC).", "Together these used 14 vCPU-minutes."]}}